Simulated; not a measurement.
{"material": "amorphous SiO₂/largely crystalline HfO₂ with an oxide layer of 75% Mg and 25% Sc", "family": "dipole layers between amorphous silica and largely crystalline hafnia", "design": {"dopant": "Mg", "codopant": "Sc", "share": 25}, "added_cations_1e14_per_cm2": {"Mg": 5.44, "Sc": 1.81}, "method": "Learned potentials made this structure. NEP89 quenched the two films, and PET-MAD relaxed them, and then, with every mass set to 25 u, melted the middle of the stack at 5000 K, held it at 3200 K for 4.5 ps, cooled it to 1400 K in 9 ps and then to 100 K, and relaxed it. r²SCAN at 500 eV (PAW, Γ point, dipole correction) then relaxed it for up to 12 steps, towards 0.12 eV/Å. Atoms tagged 0 stayed where the potentials put them, and those tagged 2 moved as one body. The undoped stacks' and crystalline oxides' values were calculated beforehand in the DFT code, with the same PAW files. A threshold shift is the vacuum step of a blank, which is the same stack with a layer of HfO₂, less this stack's.", "check_against_measurements": "This method missed its check: for six elements, differences between mean shifts were 0.32 V off, where 0.25 was allowed and predicting no change gives 0.44. That supports a large change's direction, and not its size. The other quantities are unchecked. Measured with Sc alone, in other stacks: −0.05 V for a whole film of its oxide, with fixed charge taken out (Adachi et al., ECS Transactions 11(4), 157, 2007).", "limits": "There is no silicon channel, gate metal or fixed charge, and the layer was put at the interface by hand. The potentials have no explicit long-range electrostatics. PET-MAD's energies favour large dipoles more than r²SCAN's do, so it probably exaggerates differences between layers. The slab's free faces can set its gap. The melt's height is fixed by an assumed volume for each oxide, which the added thickness mostly repeats.", "note": "This is one small glass. Its step scatters from glass to glass by 0.6 to 1.2 V, depending on the layer, so only the mean of many is a prediction. A state's shares are as the DFT code divides it among the atoms, and another division would give other shares.", "zero_of_the_shifts": "The blank only adds HfO₂ to HfO₂, which should shift nothing, yet its vacuum step lies 0.26 ± 0.05 V from that of the stack with no layer, for an unknown cause. So the zero of these shifts is unsure by about that much, and those from the blank were mostly more negative than the measured ones.", "threshold_shift_of_all_cells_V": {"mean": -0.385, "standard_error": 0.079, "cells": 128, "mean_from_the_stack_with_no_layer": -0.121}, "r2SCAN": {"vacuum_step_hafnia_less_silica_eV": -0.635, "slab_gap_eV": 4.199, "highest_filled_state_shares": {"O": 0.94, "Si": 0.0, "Hf": 0.05, "Mg": 0.01, "Sc": 0.0}, "lowest_empty_state_shares": {"O": 0.63, "Si": 0.17, "Hf": 0.13, "Mg": 0.06, "Sc": 0.02}, "threshold_shift_V": -1.01, "largest_force_left_eV_per_angstrom": 0.095, "dopants": {"Mg": {"effective_coordination_number": 4.31, "oxygen_bond_angstrom": 2.015, "share_of_its_oxygens_on_Si": 0.62, "share_of_its_oxygens_on_Hf": 0.67}, "Sc": {"effective_coordination_number": 4.6, "oxygen_bond_angstrom": 2.056, "share_of_its_oxygens_on_Si": 0.18, "share_of_its_oxygens_on_Hf": 0.91}}, "Si_O_Si_bridges": 41, "oxygens_on_one_Si": 14, "O_O_bonds": 0}, "structure_from_the_learned_potentials": {"cell_angstrom": [10.5, 10.5, 28.0], "elements": "O O O O O O Si Si Si O O O Si O Si Si Si Si O O O O O Si O O O Si O O Si O O O Si O O O Si O O Si O O O O O Si Si O Si O O O O O Si O O Si O Si O Si Si Si O O Si O O O O Hf Hf O Hf Hf O O Hf O O O Hf O O O O O O O Hf O Hf O O O O O Hf Hf O O O Hf Hf Hf O Hf O Hf O O O Hf O Hf O O O O O Hf O O O O O Hf O O Hf O Hf O O O Hf O O Hf Hf O O O O O Mg O O Mg Mg Mg Sc O Mg Sc O O Mg", "tags": "11001100000011010001100001110101101101101100000100001011100001010101011112222112122221212122212121222122211211112112121221211112221211111111221211111111111111111", "positions_angstrom": [[3.943, 3.816, 17.058], [3.114, 4.798, 10.214], [2.245, 6.961, 5.876], [9.739, 0.756, 5.089], [0.022, 1.795, 10.82], [6.116, 8.714, 10.77], [4.377, 3.445, 6.657], [8.325, 4.834, 6.438], [2.793, 5.748, 6.804], [3.972, 4.904, 6.025], [1.731, 2.239, 8.727], [9.006, 8.667, 5.417], [6.114, 2.042, 9.701], [1.776, 9.732, 15.071], [6.05, 4.673, 8.665], [8.951, 5.467, 11.491], [5.438, 9.182, 6.493], [8.047, 7.608, 6.214], [8.058, 1.578, 6.86], [2.39, 1.305, 11.1], [3.43, 7.357, 10.631], [2.16, 9.079, 7.626], [0.265, 2.458, 6.666], [9.608, 6.411, 8.448], [4.755, 3.789, 8.217], [6.842, 3.488, 9.559], [2.18, 8.539, 12.734], [8.657, 9.466, 13.797], [3.973, 8.956, 5.818], [9.735, 2.218, 13.414], [6.451, 1.424, 6.738], [7.454, 5.745, 11.904], [4.638, 0.672, 12.592], [10.213, 9.863, 7.296], [10.299, 2.894, 12.006], [10.001, 5.932, 12.64], [1.187, 9.284, 5.219], [5.468, 5.934, 9.485], [3.958, 0.98, 11.123], [9.506, 5.06, 7.55], [9.199, 3.852, 11.352], [3.107, 7.315, 12.217], [5.422, 9.258, 8.136], [1.712, 4.614, 7.276], [3.032, 2.526, 6.543], [6.487, 8.022, 6.087], [5.645, 2.652, 6.026], [3.782, 6.09, 9.628], [9.346, 2.083, 6.0], [3.34, 6.514, 8.117], [2.411, 8.58, 6.09], [6.914, 4.845, 7.284], [9.371, 6.116, 10.008], [8.411, 7.38, 7.823], [0.846, 10.105, 9.506], [7.577, 8.598, 13.0], [1.222, 1.165, 9.916], [0.404, 7.352, 8.22], [8.251, 6.157, 5.5], [1.647, 2.975, 7.298], [6.047, 0.08, 5.934], [1.084, 8.838, 13.931], [5.942, 1.275, 8.27], [8.303, 1.877, 14.192], [10.173, 9.781, 5.675], [5.622, 9.73, 9.663], [8.738, 3.546, 5.516], [4.149, 10.27, 10.088], [0.667, 8.96, 8.24], [7.232, 3.03, 14.184], [8.758, 9.233, 15.378], [4.755, 2.293, 10.566], [0.585, 7.458, 14.656], [2.04, 4.372, 21.378], [9.037, 4.365, 21.385], [0.288, 0.23, 21.087], [0.293, 6.955, 22.48], [7.306, 8.396, 18.756], [5.47, 9.387, 19.277], [7.291, 5.481, 21.1], [9.156, 0.129, 17.141], [7.291, 0.232, 21.094], [5.542, 5.811, 22.911], [0.272, 2.952, 20.896], [3.789, 1.702, 22.48], [0.165, 8.992, 17.173], [2.038, 0.562, 22.897], [0.743, 3.957, 15.914], [5.537, 3.0, 22.864], [3.902, 9.11, 17.08], [2.048, 8.255, 22.843], [3.807, 8.204, 20.891], [0.284, 1.703, 22.479], [9.272, 5.641, 15.447], [3.798, 6.957, 22.479], [4.15, 3.787, 13.414], [9.044, 8.252, 22.857], [2.44, 5.933, 12.796], [2.044, 5.815, 22.903], [2.031, 3.002, 22.846], [5.543, 9.617, 21.375], [0.104, 7.886, 18.824], [9.04, 0.557, 22.904], [3.792, 0.232, 21.085], [5.548, 8.253, 22.854], [7.441, 2.991, 18.803], [4.337, 1.893, 14.257], [5.543, 4.366, 21.387], [2.522, 1.794, 14.771], [3.876, 2.685, 18.786], [2.242, 3.973, 19.105], [4.106, 5.569, 14.261], [5.534, 0.557, 22.902], [9.121, 9.349, 19.257], [3.503, 6.272, 17.881], [7.287, 1.703, 22.487], [5.716, 1.779, 18.576], [9.039, 9.616, 21.378], [5.328, 1.07, 15.653], [9.046, 5.81, 22.908], [3.797, 2.953, 20.898], [2.014, 8.889, 18.98], [3.795, 5.479, 21.095], [2.023, 10.067, 17.052], [2.503, 5.662, 15.36], [5.5, 4.216, 19.25], [7.27, 4.323, 17.165], [9.03, 3.0, 22.862], [7.285, 2.95, 20.902], [2.041, 9.621, 21.371], [8.744, 7.189, 17.902], [0.289, 5.478, 21.094], [3.979, 8.021, 18.729], [3.227, 0.997, 17.958], [2.06, 4.898, 17.316], [8.884, 4.319, 19.287], [0.604, 1.012, 16.964], [5.868, 7.009, 18.365], [0.544, 5.468, 14.252], [5.702, 5.621, 15.442], [0.287, 8.202, 20.894], [7.295, 6.957, 22.486], [5.411, 5.25, 17.486], [7.297, 8.201, 20.896], [6.639, 0.579, 10.364], [7.217, 9.813, 17.386], [0.587, 6.144, 17.922], [10.223, 9.516, 13.268], [9.177, 5.241, 17.582], [8.984, 1.502, 15.61], [4.586, 7.16, 12.986], [9.564, 7.57, 15.989], [2.751, 4.097, 11.896], [7.499, 4.709, 15.15], [5.313, 0.195, 17.416], [7.872, 0.459, 13.471], [6.444, 7.293, 12.019], [0.655, 2.096, 15.288], [1.053, 3.652, 12.711], [8.616, 1.536, 18.355], [6.537, 10.158, 12.195]]}, "structure_after_r2SCAN": {"cell_angstrom": [10.5, 10.5, 28.0], "elements": "O O O O O O Si Si Si O O O Si O Si Si Si Si O O O O O Si O O O Si O O Si O O O Si O O O Si O O Si O O O O O Si Si O Si O O O O O Si O O Si O Si O Si Si Si O O Si O O O O Hf Hf O Hf Hf O O Hf O O O Hf O O O O O O O Hf O Hf O O O O O Hf Hf O O O Hf Hf Hf O Hf O Hf O O O Hf O Hf O O O O O Hf O O O O O Hf O O Hf O Hf O O O Hf O O Hf Hf O O O O O Mg O O Mg Mg Mg Sc O Mg Sc O O Mg", "tags": "11001100000011010001100001110101101101101100000100001011100001010101011112222112122221212122212121222122211211112112121221211112221211111111221211111111111111111", "positions_angstrom": [[4.176, 3.44, 16.667], [3.143, 4.776, 10.132], [2.245, 6.961, 5.876], [9.739, 0.756, 5.089], [0.005, 1.741, 10.747], [6.144, 8.685, 10.714], [4.377, 3.445, 6.657], [8.325, 4.834, 6.438], [2.793, 5.748, 6.804], [3.972, 4.904, 6.025], [1.731, 2.239, 8.727], [9.006, 8.667, 5.417], [6.088, 2.04, 9.705], [1.724, 9.757, 14.791], [6.05, 4.673, 8.665], [9.008, 5.43, 11.472], [5.438, 9.182, 6.493], [8.047, 7.608, 6.214], [8.058, 1.578, 6.86], [2.385, 1.274, 11.088], [3.481, 7.369, 10.52], [2.16, 9.079, 7.626], [0.265, 2.458, 6.666], [9.608, 6.411, 8.448], [4.755, 3.789, 8.217], [6.822, 3.486, 9.571], [2.286, 8.515, 12.558], [8.765, 9.322, 13.565], [3.973, 8.956, 5.818], [9.797, 2.176, 13.327], [6.451, 1.424, 6.738], [7.541, 5.654, 12.036], [4.68, 0.678, 12.564], [10.213, 9.863, 7.296], [10.326, 2.849, 11.918], [10.168, 5.915, 12.466], [1.187, 9.284, 5.219], [5.503, 5.94, 9.485], [3.956, 0.949, 11.124], [9.506, 5.06, 7.55], [9.229, 3.818, 11.286], [3.195, 7.277, 12.095], [5.422, 9.258, 8.136], [1.712, 4.614, 7.276], [3.032, 2.526, 6.543], [6.487, 8.022, 6.087], [5.645, 2.652, 6.026], [3.812, 6.075, 9.589], [9.346, 2.083, 6.0], [3.34, 6.514, 8.117], [2.411, 8.58, 6.09], [6.914, 4.845, 7.284], [9.288, 6.118, 9.985], [8.411, 7.38, 7.823], [0.851, 10.076, 9.501], [7.609, 8.484, 12.868], [1.236, 1.135, 9.89], [0.404, 7.352, 8.22], [8.251, 6.157, 5.5], [1.647, 2.975, 7.298], [6.047, 0.08, 5.934], [1.134, 8.737, 13.697], [5.942, 1.275, 8.27], [8.39, 1.71, 14.086], [10.173, 9.781, 5.675], [5.624, 9.731, 9.657], [8.738, 3.546, 5.516], [4.144, 10.243, 10.086], [0.667, 8.96, 8.24], [7.234, 2.792, 14.044], [8.98, 9.057, 15.124], [4.702, 2.28, 10.524], [0.778, 7.33, 14.439], [2.245, 3.972, 21.043], [9.242, 3.966, 21.049], [0.493, -0.169, 20.752], [0.498, 6.556, 22.144], [7.498, 8.039, 18.434], [5.65, 9.023, 18.936], [7.496, 5.081, 20.764], [9.353, -0.168, 16.941], [7.496, -0.168, 20.758], [5.748, 5.412, 22.576], [0.478, 2.552, 20.56], [3.994, 1.303, 22.144], [0.37, 8.688, 16.888], [2.243, 0.163, 22.561], [0.849, 3.701, 15.699], [5.742, 2.6, 22.529], [4.028, 8.756, 16.729], [2.253, 7.856, 22.508], [4.012, 7.805, 20.556], [0.489, 1.304, 22.143], [9.434, 5.432, 15.137], [4.003, 6.558, 22.144], [4.294, 3.735, 13.198], [9.249, 7.853, 22.521], [2.546, 5.876, 12.639], [2.249, 5.416, 22.567], [2.237, 2.602, 22.51], [5.748, 9.218, 21.04], [0.309, 7.548, 18.506], [9.245, 0.158, 22.569], [3.998, -0.168, 20.75], [5.753, 7.854, 22.519], [7.634, 2.672, 18.468], [4.568, 1.912, 14.255], [5.748, 3.967, 21.052], [2.74, 1.73, 14.668], [4.106, 2.33, 18.456], [2.463, 3.592, 18.779], [4.235, 5.492, 14.048], [5.74, 0.157, 22.567], [9.316, 8.999, 18.931], [3.71, 5.897, 17.602], [7.492, 1.304, 22.151], [5.925, 1.426, 18.218], [9.244, 9.217, 21.042], [5.562, 0.716, 15.36], [9.251, 5.41, 22.573], [4.002, 2.553, 20.563], [2.213, 8.57, 18.692], [4.0, 5.08, 20.759], [2.188, 9.785, 16.788], [2.631, 5.436, 15.144], [5.704, 3.853, 18.916], [7.459, 4.022, 16.813], [9.236, 2.601, 22.527], [7.49, 2.551, 20.566], [2.246, 9.222, 21.036], [8.948, 6.858, 17.574], [0.495, 5.078, 20.758], [4.159, 7.672, 18.391], [3.438, 0.651, 17.657], [2.239, 4.552, 17.037], [9.089, 3.97, 18.939], [0.774, 0.756, 16.806], [6.058, 6.674, 18.026], [0.722, 5.297, 14.038], [5.852, 5.445, 15.176], [0.492, 7.803, 20.558], [7.501, 6.558, 22.151], [5.614, 4.915, 17.173], [7.502, 7.802, 20.561], [6.612, 0.58, 10.368], [7.413, 9.462, 17.085], [0.8, 5.81, 17.642], [10.287, 9.327, 12.942], [9.396, 4.902, 17.231], [9.092, 1.294, 15.475], [4.68, 7.125, 12.836], [9.702, 7.346, 15.702], [2.862, 3.963, 11.764], [7.63, 4.595, 14.768], [5.514, -0.178, 17.098], [8.025, 0.326, 13.283], [6.507, 7.208, 11.885], [0.82, 1.809, 15.11], [1.118, 3.602, 12.564], [8.783, 1.166, 18.194], [6.515, 10.079, 12.198]]}, "run_times": ["melt and quench of 2 cells with the learned potential PET-MAD, 64 runs (161 atoms): 1,972 to 5,791 s each on 4 vCPUs (AMD EPYC, Intel Xeon).", "r²SCAN relaxation, 128 runs (161 atoms): 85 to 767 s each on 16 vCPUs (AMD EPYC, Intel Xeon).", "HSE06 single point, 4 runs (161 atoms): 411 to 1,130 s each on 16 vCPUs (AMD EPYC, Intel Xeon)."]}